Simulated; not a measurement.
{"formula": "La4Bi3Te", "space_group": "I4/mmm", "property": "relaxed structure and formation energy", "method": {"name": "r²SCAN+rVV10", "program": "our DFT code", "known_error": "On compounds with a large volume per atom in our tests, it missed measured formation enthalpies by 0.06 eV per atom and volumes by 1.7% on average. Its competing phases and elements may have used any of our builds. Put on one zero, their energies agreed within 0.13 meV per atom in nine of ten, but about one magnetic run in fifty ended in another state."}, "notes": ["A learned potential took the relaxation's first steps, and DFT finished it. No distortion of lower symmetry was looked for, except any that an order of spins or orbitals brings, so the crystal may be unstable against one.", "The values with spin–orbit coupling rest on a further run, with no atom moved. All the others leave it out. In our tests on six compounds, our DFT code and VASP differed by 0.01 eV per atom on average in the coupling's effect on the formation energy.", "The hull is built from a list of measured and predicted phases of these elements, in the same method. Most of those were relaxed by a learned potential and then loosely by DFT, which in a few left the potential's cell as it was.", "Without spin–orbit coupling, which lowers free atoms of Tl, Pb, Bi and Po, the cohesive energy is too high.", "The states at the Fermi level are averaged over about 0.1 eV.", "A label such as La1 counts that element's sites, in the structure's order.", "The formation energy is relative to double hcp La, rhombohedral Bi and trigonal Te.", "Our list of phases has no other structure of this formula, so none was compared."], "values": {"formation_energy_eV_per_atom": -1.465, "energy_above_hull_meV_per_atom": 0, "cohesive_energy_eV_per_atom": 4.85, "band_gap_eV": 0.0, "states_at_fermi_level_per_eV_per_atom": 0.3, "unenhanced_sommerfeld_coefficient_mJ_per_K2_per_mol_of_atoms": 0.71, "density_g_per_cm3": 7.62, "volume_Å3_per_atom": 35.68, "magnetic_order": "none", "formation_energy_with_spin_orbit_eV_per_atom": -1.453, "band_gap_with_spin_orbit_eV": 0.0, "states_at_fermi_level_with_spin_orbit_per_eV_per_atom": 0.31, "dimensions_of_bonding": 3, "is_polar": false, "nearest_neighbours_Å": {"La–Bi": 3.27, "La–Te": 3.29}, "neighbours": {"La1": "4 Bi at 3.29 Å and 2 Te at 3.29 Å", "La2": "5 Bi (1 at 3.27 and 4 at 3.29 Å) and 1 Te at 3.31 Å", "Bi1": "6 La (2 at 3.27 and 4 at 3.29 Å) [octahedron]", "Bi2": "6 La at 3.29 Å [octahedron]", "Te": "6 La (4 at 3.29 and 2 at 3.31 Å) [TeLa₆ octahedron]"}, "lowest_mixture_of_other_formulas": [{"formula": "La6Bi5Te", "space_group": "C2/m", "share_of_atoms": 0.5, "formation_energy_eV_per_atom": -1.417, "structure_is_from": "Alexandria"}, {"formula": "La3Bi2Te", "space_group": "Immm", "share_of_atoms": 0.5, "formation_energy_eV_per_atom": -1.51, "structure_is_from": "OQMD"}], "energy_above_that_mixture_meV_per_atom": -1}, "structure": {"cell": {"a": 6.585, "c": 13.163}, "sites": [["La", "4c", 0, 0.5, 0], ["La", "4e", 0, 0, 0.2486], ["Bi", "2a", 0, 0, 0], ["Bi", "4d", 0, 0.5, 0.25], ["Te", "2b", 0, 0, 0.5]], "relaxed_in": "r²SCAN+rVV10", "before_relaxation": {"source": "a calculated one from the Alexandria database", "space_group": "I4/mmm", "cell": {"a": 6.613, "c": 13.221}, "sites": [["La", "4c", 0, 0.5, 0], ["La", "4e", 0, 0, 0.2494], ["Bi", "2a", 0, 0, 0], ["Bi", "4d", 0, 0.5, 0.25], ["Te", "2b", 0, 0, 0.5]]}}, "notes_on_the_results": {"notes": ["The relaxed crystal is itself among the listed phases, one from Alexandria.", "No lower state came from starting with parallel spins."]}, "run_times": {"relaxation_and_ground_state": ["The learned potential PET-MAD, first guess at the structure, which DFT may not use (8 atoms): 18 s on 4 vCPUs (AMD EPYC).", "Our DFT code, r²SCAN+rVV10 single point, 4 runs (8 atoms): from 13 s (32 k-points, spin-polarised) to 24 s (147 k-points, spin-polarised, light settings) on 4 vCPUs (Intel Xeon), summing to 70 s.", "Our DFT code, r²SCAN+rVV10 relaxation, 2 runs (8 atoms): 15 s (147 k-points, 5 steps) and 30 s (392 k-points, 4 steps) on 4 vCPUs (Intel Xeon 6975P-C).", "Our DFT code, r²SCAN+rVV10 single point with band energies (8 atoms, 147 k-points, bands at 90 k-points): 20 s on 4 vCPUs (Intel Xeon 6975P-C).", "Our DFT code, r²SCAN+rVV10 single point with density of states (8 atoms, 75 k-points, 600-point k-mesh for the density of states): 14 s on 4 vCPUs (Intel Xeon 6975P-C).", "Our DFT code, r²SCAN+rVV10+SOC single point with density of states (8 atoms, 75 k-points, 600-point k-mesh for the density of states): 40 s on 4 vCPUs (Intel Xeon 6975P-C).", "Together these used 14 vCPU-minutes."]}}